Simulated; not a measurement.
{"formula": "Ag2ZnGeTe4", "space_group": "I-4", "property": "effective masses", "method": {"name": "r²SCAN+rVV10 without spin–orbit coupling or phonons, as the bare bands' conductivity masses, averaged over each edge's carriers at 300 K", "program": "The DFT code and BoltzTraP2 26.3.1", "known_error": "In our tests against HSE06 with spin–orbit coupling, r²SCAN's mean masses were 8% off for the electrons of 12 semiconductors and 13% off for the holes of nine, which were mostly too light."}, "notes": ["A carrier's mass is the harmonic mean over directions.", "The distance to the next band is the least at one k-point, among the states within 0.1 eV of the edge.", "Spin–orbit coupling on its heavy atoms can change the masses markedly.", "The remaining notes are on the crystal's structure and ground state.", "The ground state's two gaps alone don't show whether spin–orbit coupling has inverted the bands.", "r²SCAN+rVV10 puts Cu's and Ag's filled d levels too high, so such a compound's gap is typically 0.6 to 1.1 eV too narrow, and can close.", "With spin–orbit coupling a gap in r²SCAN+rVV10 is usually too narrow, unless the bands are inverted, so it needn't be nearer the real one than the gap without."], "structure": {"cell": {"a": 6.32, "c": 12.007}, "sites": [["Ag", "2a", 0, 0, 0], ["Ag", "2c", 0, 0.5, 0.25], ["Zn", "2b", 0, 0, 0.5], ["Ge", "2d", 0, 0.5, 0.75], ["Te", "8g", 0.2305, 0.2535, 0.6242]], "relaxed_in": "r²SCAN+rVV10", "starting_structure": "a calculated one, made by putting other elements into a structure from the Materials Project or the Crystallography Open Database and relaxing it with the learned potential PET-OMat"}, "values": {"electron_mass_mₑ": 0.16, "electron_masses_by_direction_mₑ": {"in the ab plane": 0.17, "along c": 0.15}, "electron_density_of_states_mass_mₑ": 0.15, "effective_density_of_conduction_states_at_300_K_per_cm3": 1.5e+18, "conduction_bottom_at": "Γ", "distance_to_the_next_conduction_band_eV": 1.36, "hole_mass_mₑ": 0.36, "hole_masses_by_direction_mₑ": {"in the ab plane": 0.47, "along c": 0.24}, "hole_density_of_states_mass_mₑ": 0.41, "effective_density_of_valence_states_at_300_K_per_cm3": 6.5e+18, "valence_top_at": "Γ", "distance_to_the_next_valence_band_eV": 0.08}, "ground_state": {"method": "r²SCAN+rVV10", "program": "dft", "energy_above_hull_meV_per_atom": 0, "magnetic_order": "none"}, "run_times": {"this_property": ["r²SCAN+rVV10 single point with band energies (8 atoms, 5×5×5 k-mesh, bands at 39 k-points): 29 s on 4 vCPUs (AMD EPYC).", "r²SCAN+rVV10 single point with band energies, 5 runs (8 atoms, 5×5×5 k-mesh): from 23 s (bands at 213 k-points) to 34 s (bands at 261 k-points) on 16 vCPUs (AMD EPYC), summing to 2.4 min.", "BoltzTraP2, band interpolation and Boltzmann transport (8 atoms, 4 bands, 741 irreducible k-points): 21 s on 4 vCPUs (AMD EPYC).", "Together these used 41 vCPU-minutes."]}}